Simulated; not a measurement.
{"formula": "Ca10InNb5O24", "space_group": "P1", "property": "band gap", "method": {"name": "HSE06, without phonons or spin–orbit coupling, but for the values that name the coupling", "program": "dft"}, "notes": ["Whether the gap is direct is left open, since the calculated cell is nearly 2 copies of a smaller one, whose bands it folds together."], "structure": {"cell": {"a": 7.986, "b": 7.989, "c": 9.715, "alpha": 113.33, "beta": 113.07, "gamma": 92.32}, "sites": [["Ca", "1a", 0, 0, 0], ["Ca", "1a", 0.001, 0.5019, 0.9838], ["Ca", "1a", 0.1093, 0.1564, 0.7453], ["Ca", "1a", 0.2041, 0.8047, 0.5066], ["Ca", "1a", 0.2153, 0.325, 0.4969], ["Ca", "1a", 0.3528, 0.9048, 0.2414], ["Ca", "1a", 0.5124, 0.5055, 0.0086], ["Ca", "1a", 0.5274, 0.0245, 0.0111], ["Ca", "1a", 0.6928, 0.2979, 0.4855], ["Ca", "1a", 0.7019, 0.8096, 0.4823], ["In", "1a", 0.8617, 0.4095, 0.2509], ["Nb", "1a", 0.0958, 0.6593, 0.749], ["Nb", "1a", 0.3489, 0.4034, 0.2427], ["Nb", "1a", 0.5994, 0.1683, 0.7416], ["Nb", "1a", 0.5992, 0.6711, 0.7466], ["Nb", "1a", 0.8723, 0.9126, 0.2522], ["O", "1a", 0.0196, 0.8404, 0.6611], ["O", "1a", 0.0429, 0.8143, 0.1582], ["O", "1a", 0.0644, 0.0529, 0.4722], ["O", "1a", 0.1558, 0.4959, 0.3168], ["O", "1a", 0.1642, 0.2626, 0.0203], ["O", "1a", 0.1952, 0.4714, 0.819], ["O", "1a", 0.2498, 0.8627, 0.9675], ["O", "1a", 0.3405, 0.6751, 0.6925], ["O", "1a", 0.3457, 0.2097, 0.3164], ["O", "1a", 0.4087, 0.6218, 0.215], ["O", "1a", 0.4071, 0.1305, 0.8084], ["O", "1a", 0.4603, 0.9693, 0.52], ["O", "1a", 0.5318, 0.3837, 0.701], ["O", "1a", 0.5544, 0.5704, 0.5122], ["O", "1a", 0.5746, 0.3303, 0.2074], ["O", "1a", 0.6591, 0.7441, 0.9825], ["O", "1a", 0.6592, 0.9856, 0.2958], ["O", "1a", 0.6844, 0.9256, 0.7987], ["O", "1a", 0.7618, 0.3401, 0.9886], ["O", "1a", 0.815, 0.1898, 0.698], ["O", "1a", 0.8277, 0.6887, 0.2863], ["O", "1a", 0.8783, 0.6338, 0.7925], ["O", "1a", 0.8803, 0.12, 0.1871], ["O", "1a", 0.9617, 0.4559, 0.5086]], "relaxed_in": "r²SCAN", "starting_structure": "a calculated one from the Materials Project"}, "values": {"band_gap_eV": 4.51, "gap_type": null, "least_direct_gap_eV": null, "band_gap_with_spin_orbit_eV": 4.5}, "ground_state": {"method": "r²SCAN", "program": "dft", "energy_above_hull_meV_per_atom": 13, "band_gap_eV": 3.46, "magnetic_order": "none"}, "notes_on_the_results": {"notes": ["The gap with spin–orbit coupling is HSE06's, less the 0.01 eV that the coupling takes from the gap in r²SCAN on this structure."], "on_the_method": {"known_error": "In our tests on 35 oxides of early transition metals to which it gave over 4 eV, HSE06's gap was always wider than the measured one, mostly an edge of absorption, by 1.0 eV on average."}}, "run_times": {"this_property": ["HSE06 single point with band energies (40 atoms, 12 k-points, bands at 8 k-points): 87 s on 16 vCPUs (AMD EPYC).", "r²SCAN+SOC single point with band energies (40 atoms, 3×3×3 k-mesh, with a search for the band edges over many further k-points): 4.8 min on 16 vCPUs (AMD EPYC).", "Together these used 1.7 vCPU-hours.", "Of these, the runs added for a study of the band edges with spin–orbit coupling (methods run: r²SCAN+SOC) used 77 vCPU-minutes.", "A calculation may also rest on runs that weren't added for it."]}}